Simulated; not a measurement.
{"formula": "ZnCO3", "space_group": "R-3c", "property": "phonon spectrum", "method": {"name": "harmonic phonons by finite displacements in r²SCAN", "program": "The DFT code for the forces and phonopy 4.13 for the interpolation, with our own scripts for the force constants and sums", "known_error": "In our tests of r²SCAN on insulators without moments, the highest optical frequency at Γ, without any longitudinal shift, was typically 1.3% from the measured one (91 crystals) and the entropy at 298 K 1.2% (62), with nine in ten within about 6 and 4%, but one soft polar mode was 30% too low."}, "notes": ["The force constants are from frozen waves at 8 distinct wavevectors, on a superlattice that is at least 14 Å across.", "The LO–TO splitting is from Born charges and ε∞ found by perturbation theory with r²SCAN.", "The optical frequencies at Γ are without the shift of the longitudinal modes.", "The sums over the modes are given whether or not the crystal survives to each temperature, and leave out anharmonicity and thermal expansion.", "An instability between the calculated wavevectors could be missed, as could a weak one to a uniform strain.", "The Debye temperature is that of a Debye spectrum with the same mean frequency, and can lie far from the usual one, which rests on the sound waves.", "The dispersion's lines are in the reciprocal axes of the conventional cell, and run from Γ up to the wave that doubles the primitive cell. A point with * is interpolated, which is least sure for the lowest branches, and can make a real mode imaginary. At ζ = 0 the longitudinal modes have their shift for that direction.", "Wavevectors q are in the reciprocal axes of the conventional cell.", "The remaining notes are on the crystal's structure and ground state.", "The gap in r²SCAN is typically 20 to 30% too narrow, by our tests."], "caution": "The crystal's structure or ground state is in some doubt; see the notes after the results.", "values": {"has_imaginary_modes": false, "highest_frequency_cm-1": 1576, "optical_frequencies_at_gamma_cm-1": [154, 163, 163, 194, 194, 199, 199, 219, 287, 287, 303, 306, 306, 339, 404, 725, 725, 738, 738, 848, 856, 1098, 1098, 1410, 1410, 1417, 1417], "highest_longitudinal_frequency_at_gamma_cm-1": 1576, "frequencies_at_zone_boundary_cm-1": {"q = (0, 0, 3/2)": [101, 101, 101, 101, 172, 172, 209, 209, 209, 209, 268, 268, 296, 296, 296, 296, 390, 390, 731, 731, 731, 731, 863, 863, 1098, 1098, 1413, 1413, 1413, 1413], "q = (0, 1/2, 1)": [110, 114, 136, 138, 163, 169, 216, 217, 219, 241, 251, 263, 304, 326, 339, 347, 349, 349, 708, 713, 726, 732, 852, 856, 1093, 1096, 1417, 1445, 1475, 1532], "q = (1/2, 0, 1/2)": [126, 126, 133, 133, 176, 176, 182, 182, 239, 239, 272, 272, 300, 300, 316, 316, 370, 370, 711, 711, 729, 729, 854, 854, 1094, 1094, 1436, 1436, 1515, 1515]}, "dispersion_cm-1": {"(ζ, 0, 0)": {"ζ = 0": [0, 0, 0, 154, 163, 163, 194, 199, 199, 219, 235, 287, 303, 306, 306, 339, 358, 404, 725, 725, 738, 741, 848, 856, 1098, 1098, 1410, 1417, 1417, 1576], "ζ = 3/4": [92, 93, 124, 151, 170, 190, 201, 203, 210, 240, 261, 265, 290, 308, 309, 331, 357, 379, 717, 726, 730, 730, 856, 857, 1096, 1096, 1412, 1438, 1470, 1477], "ζ = 3/2": [110, 114, 136, 138, 163, 169, 216, 217, 219, 241, 251, 263, 304, 326, 339, 347, 349, 349, 708, 713, 726, 732, 852, 856, 1093, 1096, 1417, 1445, 1475, 1532]}, "(ζ, ζ, 0)": {"ζ = 0": [0, 0, 0, 154, 163, 163, 194, 199, 199, 219, 235, 287, 303, 306, 306, 339, 358, 404, 725, 725, 738, 741, 848, 856, 1098, 1098, 1410, 1417, 1417, 1576], "ζ = 1/3*": [123, 131, 131, 136, 170, 187, 190, 192, 240, 260, 266, 275, 285, 310, 312, 340, 354, 363, 716, 716, 720, 720, 854, 854, 1093, 1094, 1438, 1445, 1507, 1517], "ζ = 1/2": [110, 114, 136, 138, 163, 169, 216, 217, 219, 241, 251, 263, 304, 326, 339, 347, 349, 349, 708, 713, 726, 732, 852, 856, 1093, 1096, 1417, 1445, 1475, 1532]}, "(0, 0, ζ)": {"ζ = 0": [0, 0, 0, 163, 163, 194, 194, 199, 199, 219, 240, 287, 287, 303, 306, 306, 383, 404, 725, 725, 738, 738, 856, 870, 1098, 1098, 1410, 1410, 1417, 1417], "ζ = 3/4*": [51, 51, 99, 142, 142, 200, 200, 209, 209, 209, 249, 287, 287, 292, 305, 305, 384, 400, 727, 727, 736, 736, 858, 868, 1097, 1098, 1411, 1411, 1416, 1416], "ζ = 3/2": [101, 101, 101, 101, 172, 172, 209, 209, 209, 209, 268, 268, 296, 296, 296, 296, 390, 390, 731, 731, 731, 731, 863, 863, 1098, 1098, 1413, 1413, 1413, 1413]}}, "density_of_states": {"bin_width_cm-1": 100, "percent_of_modes": [2, 21, 20, 17, 0, 0, 0, 13, 7, 0, 7, 0, 0, 0, 10, 3]}, "mean_frequency_cm-1": 561, "mean_frequency_by_element_cm-1": {"Zn": 166, "C": 1019, "O": 540}, "debye_temperature_of_the_mean_frequency_K": 1077, "widest_gap_cm-1": 307, "branch_groups": [{"branches": 18, "range_cm-1": [0, 404], "kinetic_energy_percent": {"O": 60, "Zn": 33}}, {"branches": 4, "range_cm-1": [708, 741], "kinetic_energy_percent": {"O": 93}}, {"branches": 2, "range_cm-1": [848, 870], "kinetic_energy_percent": {"C": 76, "O": 24}}, {"branches": 2, "range_cm-1": [1092, 1099], "kinetic_energy_percent": {"O": 100}}, {"branches": 4, "range_cm-1": [1406, 1576], "kinetic_energy_percent": {"C": 74, "O": 26}}], "zero_point_energy_meV_per_atom": 104.4, "vibrational_free_energy_meV_per_atom": {"50 K": 104, "100 K": 103, "200 K": 96, "298 K": 82, "600 K": 11, "1000 K": -132}, "vibrational_entropy_J_per_K_mol_atoms": {"50 K": 0.7, "100 K": 3.6, "200 K": 10.3, "298 K": 15.9, "600 K": 28.6, "1000 K": 39.8}, "isochoric_heat_capacity_J_per_K_mol_atoms": {"50 K": 2.0, "100 K": 6.8, "200 K": 12.4, "298 K": 15.5, "600 K": 20.6, "1000 K": 23.0}, "isochoric_specific_heat_at_298_K_J_per_g_K": 0.619, "mean_on_site_force_constant_N_per_m": {"Zn": 128, "C": 900, "O": 408}, "rms_displacement_along_one_axis_at_298_K_Å": {"Zn": 0.08, "C": 0.071, "O": 0.082}, "rms_displacement_along_one_axis_at_0_K_Å": {"Zn": 0.042, "C": 0.049, "O": 0.056}, "rms_displacement_by_axis_at_298_K_Å": {"Zn": {"c": 0.084, "perpendicular to c": 0.078}, "C": {"c": 0.076, "perpendicular to c": 0.068}, "O": {"c": 0.095, "perpendicular to c": 0.075}}}, "measured": ["The measured heat capacity is 16.01 J/(K·mol of atoms), at 298 K (assessed by Robie and Hemingway, U.S. Geological Survey Bulletin 2131, 1995).", "The measured standard entropy is 16.24 J/(K·mol of atoms), at 298.15 K (assessed by Robie and Hemingway, U.S. Geological Survey Bulletin 2131, 1995).", "A measured heat capacity is at constant pressure, and so tends to lie above one at constant volume. It also includes any share of the spins and of the conduction electrons.", "A measured entropy includes any share of the spins and of the conduction electrons, and what expansion adds, which a value at a fixed volume leaves out.", "Measured: heat capacity 79.71 J/(mol K) (smithsonite, 298 K).", "Measured: heat capacity 79.9 J/(mol K), or 15.98 J/(K·mol of atoms) (298.15 K).", "Measured: heat capacity 79.7 J/(mol K) (298.15 K, evaluated table of thermochemical data).", "Measured: highest zone-centre phonon 1408 cm⁻¹ (powder, Raman).", "Measured: standard entropy 82.4 J/(mol K), or 16.5 J/(K·mol of atoms) (smithsonite, 298 K).", "Measured: standard entropy 82.4 J/(mol K), or 16.5 J/(K·mol of atoms) (298.15 K)."], "structure": {"cell": {"a": 4.65, "c": 14.959}, "sites": [["Zn", "6b", 0, 0, 0], ["C", "6a", 0, 0, 0.25], ["O", "18e", 0.2763, 0, 0.25]], "relaxed_in": "r²SCAN", "starting_structure": "a measured one from the Crystallography Open Database"}, "ground_state": {"method": "r²SCAN", "program": "dft", "energy_above_hull_meV_per_atom": 0, "magnetic_order": "none"}, "notes_on_the_results": {"notes": ["The zone's boundary is listed only where a wave doubles the cell. The softest mode there has 60% of its kinetic energy on Zn and 32% on O, and moves the atoms mostly perpendicular to c. Zn moves furthest.", "The remaining notes are on the crystal's structure and ground state.", "Learned potentials relaxed some other structures of this formula and put them higher, and DFT didn't calculate them, so one may still be lower."]}, "run_times": {"this_property": ["r²SCAN single point, 30 runs: from 7 s (10 atoms, 128 k-points) to 23 s (20 atoms, 64 k-points) on 4 vCPUs (AMD EPYC), summing to 8.8 min.", "r²SCAN single point, 33 runs (40 atoms, 32 k-points): 10 to 17 s each on 16 vCPUs (AMD EPYC), summing to 7.0 min.", "r²SCAN DFPT permittivity and Born charges with their ground state (10 atoms, 100 k-points, further k-points of its own for the field's response): 10 s on 4 vCPUs (AMD EPYC).", "phonopy, phonon spectrum and thermal properties from given force constants (10 atoms): 4 s on 4 vCPUs (AMD EPYC).", "phonopy, phonon density of states from given force constants (10 atoms): 3 s on 4 vCPUs (AMD EPYC).", "phonopy, phonon dispersion from given force constants (10 atoms): 2 s on 4 vCPUs (AMD EPYC).", "Together these used 2.5 vCPU-hours."]}}